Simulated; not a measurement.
{"formula": "HfVTe4", "space_group": "P2/m", "property": "band gap", "method": {"name": "HSE06, without phonons or spin–orbit coupling", "program": "dft", "known_error": "In our tests HSE06 left no gap in two magnets that are measured to have one of about 1 eV or more."}, "notes": ["The calculation keeps the crystal's symmetry, so it could miss a gap that needs orbitals or charges to order, or atoms to pair.", "The remaining notes are on the crystal's structure and ground state.", "r²SCAN+rVV10 can give a metal moments that are too large, or that the real one lacks, and can choose the wrong order."], "caution": "The crystal's structure or ground state is in some doubt; see the notes after the results.", "values": {"band_gap_eV": 0.0}, "structure": {"cell": {"a": 6.611, "b": 3.795, "c": 7.282, "beta": 107.13}, "sites": [["Hf", "1a", 0, 0, 0], ["V", "1e", 0.5, 0.5, 0], ["Te", "2m", 0.2649, 0, 0.7538], ["Te", "2n", 0.2574, 0.5, 0.2559]], "relaxed_in": "r²SCAN+rVV10", "starting_structure": "a calculated one from the Alexandria database"}, "ground_state": {"method": "r²SCAN+rVV10", "program": "dft", "energy_above_hull_meV_per_atom": 79, "band_gap_eV": 0.0, "band_gap_with_spin_orbit_eV": 0.0, "magnetic_order": "ferromagnetic", "kind_of_order_is_decided_in_this_method": false}, "notes_on_the_results": {"notes": ["Neither spin has a gap at the Fermi level in HSE06.", "The remaining notes are on the crystal's structure and ground state.", "The magnetic order is undecided, since the lowest states are too close to rank with confidence."]}, "run_times": {"this_property": ["HSE06 single point with band energies, 2 runs (6 atoms, 96 k-points, bands at 9 k-points, spin-polarised): 41 to 58 s each on 16 vCPUs (AMD EPYC).", "PBEsol+U single point, 6 runs (6 atoms, 18 k-points, spin-polarised): 6 to 11 s each on 4 vCPUs (Intel Xeon), summing to 53 s.", "PBEsol+U search for the lowest filling of the orbitals (6 atoms, 18 k-points, spin-polarised, light settings): 61 s on 4 vCPUs (Intel Xeon).", "Together these used 34 vCPU-minutes."]}}